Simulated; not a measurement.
{"formula": "WO3", "space_group": "Pbcn", "property": "band gap", "method": {"name": "HSE06, without phonons or spin–orbit coupling, but for the values that name the coupling", "program": "dft", "known_error": "In our tests on 25 oxides of early transition metals to which it gave 2 to 4 eV, HSE06 missed the measured gap, mostly an edge of absorption, by 0.4 eV on average, and was usually too wide."}, "notes": ["The change that spin–orbit coupling makes to the gap is from HSE06 made self-consistent with it.", "The remaining notes are on the crystal's structure and ground state.", "A measured crystal that otherwise matches it is reported with a distortion to a lower symmetry, which the calculated one lacks."], "structure": {"cell": {"a": 7.338, "b": 7.769, "c": 7.58}, "sites": [["W", "8d", 0.2482, 0.2181, 0.0279], ["O", "8d", 0.0004, 0.2206, 0.9655], ["O", "8d", 0.2144, 0.2424, 0.2594], ["O", "8d", 0.2181, 0.4948, 0.0122]], "relaxed_in": "r²SCAN", "starting_structure": "a calculated one from the Materials Project"}, "values": {"band_gap_eV": 2.9, "gap_type": "direct", "valence_top_at": "Γ", "conduction_bottom_at": "Γ", "least_direct_gap_eV": 2.9, "band_gap_with_spin_orbit_eV": 2.83, "least_direct_gap_with_spin_orbit_eV": 2.83}, "measured": ["The measured optical gap is 2.75 eV, taking the transition as indirect, at an unstated temperature, from a Tauc plot of photocurrent, on a nanoporous film, for the crystal whose published structure has space group P2_1/c (Syrek et al., ACS Applied Materials & Interfaces, 2024).", "A measured optical gap includes the effect of vibrations, which usually narrow it, by as much as 1 eV in the widest gaps. The exciton's binding lowers it too, and only some calculations include that. It can lie above a calculated one where the gap is indirect or forbidden, or where it is read from a Tauc plot, which depends on the kind of transition that is assumed.", "Measured on WO3 (P21/c): band gap 2.8 eV (n-type).", "Measured on WO3 (P21/c): band gap 2.8 eV (approximate).", "Measured on WO3 (P21/c): band gap 2.62 eV.", "Measured on WO3 (P21/c): smallest direct gap 3.5 eV (direct optical gap, photoelectrochemical)."], "ground_state": {"method": "r²SCAN", "program": "dft", "energy_above_hull_meV_per_atom": 0, "band_gap_eV": 2.01, "band_gap_with_spin_orbit_eV": 1.94, "magnetic_order": "none"}, "run_times": {"this_property": ["HSE06 single point with band energies (32 atoms, 3×3×3 k-mesh, bands at 5 k-points): 42 s on 16 vCPUs (AMD EPYC).", "HSE06 single point (32 atoms, 3×3×3 k-mesh): 24 s on 16 vCPUs (AMD EPYC).", "HSE06+SOC single point (32 atoms, 3×3×3 k-mesh): 2.2 min on 32 vCPUs (AMD EPYC).", "Together these used 90 vCPU-minutes."]}}